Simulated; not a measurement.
{"formula": "InI", "space_group": "Cmcm", "property": "the gap in a hybrid that is tuned to an exact condition in this crystal", "method": {"name": "an optimally tuned hybrid, starting from the crystal as relaxed in r²SCAN+rVV10", "program": "Our DFT code; Quantum ESPRESSO 7.5 and the patched development version 8.0dev_s227 for the tuning; Wannier90 4.0.3", "run_in": "an optimally tuned hybrid with spin–orbit coupling", "in_general": "It is a PBE-based variant of Wing et al.'s hybrid (arXiv:2012.03278). Exact exchange has a share 1/ε∞ at long range. At short range it is tuned until removing an electron from a valence Wannier function costs its level's depth. Elements beyond Ni bring spin–orbit coupling. On 16 simple solids' measured cells, ours missed measured gaps by 0.13 eV on average, 0.4 at worst, allowing for omitted zero-point motion. Quantum ESPRESSO gives the energies, Wannier90 the function, pydefect the images' term and our DFT code the bands. Our own scripts find the share and the function's level and spread, and take spin–orbit coupling and off-mesh edges from a simpler hybrid.", "caveats": ["With r²SCAN's permittivity in place of a hybrid's, this version's gaps lay 0.1 eV under the published method's on average in 16 solids, and 0.3 eV under at most."]}, "notes": ["The crystal as relaxed in r²SCAN+rVV10 was calculated, with no atom moved, in a hybrid based on PBE whose share of exact exchange changes smoothly with the distance between electrons, from one value to another, and is half-way at 1.3 Å. That distance, set by a range parameter of 0.2 per bohr, is held fixed. Quantum ESPRESSO and Wannier90 tuned the share, and our DFT code gave the bands."], "caution": "Some of these results are doubtful; see the notes after them.", "structure": {"cell": {"a": 4.831, "b": 12.653, "c": 4.711}, "sites": [["In", "4c", 0, 0.0995, 0.25], ["I", "4c", 0, 0.353, 0.25]], "relaxed_in": "r²SCAN+rVV10", "starting_structure": "a measured one from the Crystallography Open Database"}, "values": {"band_gap_by_the_optimally_tuned_hybrid_in_eV": 1.57, "excess_of_the_least_direct_gap_over_the_band_gap_by_the_optimally_tuned_hybrid_in_eV": 0.16, "tuned_share_of_exact_exchange_at_short_range_in_%": 34.3, "spread_of_the_Wannier_function_that_it's_tuned_on_in_Å²": 2.88}, "notes_on_the_results": {"notes": ["At long range the share is 11.0%, the inverse of the electronic permittivity, which by perturbation theory in r²SCAN is 9.10, the mean of the principal values 8.34, 9.00 and 9.97.", "The share at short range was tuned on a Wannier function of the topmost isolated valence bands (4 per formula unit). Of the functions nearest to I, which make up 55% of the levels near the valence top, it had the highest mean level in a first trial. Its centre is at I, and its spread is 2.88 Å². The functions nearest to In make up 45%, and tuning on one of them could move the gap by a few tenths of an eV or more.", "In exact theory, taking an electron out of the highest filled level costs just that level's depth. A solid's bands are too spread out to show whether a hybrid obeys this, so it is asked of the function. In a cell of 24 atoms, with 0.24 eV added for the hole's periodic images, taking the electron out cost 0.18 eV more than the depth at a share of 24%, and 0.01 eV more than the depth at a share of 34%. A straight line through those gives the tuned share, 34.3%. An error of a tenth in the images' term would move that by 1.4 points.", "Band gap in the tuned hybrid, with spin–orbit coupling: 1.57 eV, indirect, from a point near k = (0.56, 0, 0) to a point near k = (0, 1, 0.32). The least direct gap is 1.72 eV, at a point near k = (0, 1, 0.32). Without the coupling the band gap is 1.61 eV. The change that the coupling makes was found on a coarser k-mesh. Here k is in the reciprocal axes of the conventional cell."]}, "run_times": {"this_calculation": ["Our DFT code, r²SCAN DFPT permittivity and Born charges with their ground state (4 atoms, 160 k-points, 1,008-point non-uniform k-mesh for the field's response in a reduced basis): 8.4 min on 4 vCPUs (Intel Xeon).", "pydefect, image-charge correction: 2 s on 4 vCPUs (Intel Xeon).", "Our DFT code, PBE0 single point with band energies, 2 runs (4 atoms): 35 s (100 k-points, bands at 7 k-points) and 53 s (162 k-points, bands at 9 k-points) on 16 vCPUs (AMD EPYC).", "Our DFT code, range-separated hybrid single point, 2 runs (4 atoms): 17 s (100 k-points) and 32 s (162 k-points) on 16 vCPUs (AMD EPYC).", "Our DFT code, r²SCAN+SOC single point with band energies (4 atoms, 48 k-points, with a search for the band edges over many further k-points): 93 s on 16 vCPUs (Intel Xeon).", "Our DFT code, PBE0+SOC single point with band energies (4 atoms, 100 k-points, bands at 2 k-points): 2.0 min on 16 vCPUs (AMD EPYC)."]}}